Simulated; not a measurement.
{"series": "N on the O site of amorphous SiO₂ in a stack of SiO₂ on the polar faces of Al₀.₂₅Ga₀.₇₅N, by its depth at interface 2, the N face, (000-1), of Al₀.₂₅Ga₀.₇₅N under SiO₂", "what_changes": "its depth, and with it the local bonds and strain, and the potential of any built-in field, which in a glass is an accident of this small cell", "about": "These values are gathered from the members' own records, and the series may have further members that aren't given here. A pair of members is compared in the methods that have both. The methods disagree on it if two put it in opposite orders, each by more than any stated margin, and it's otherwise too close to tell if one is within that margin. Signs are counted likewise. A percentage is null where the mean size is within the margin. Agreement between methods doesn't show that they're right.", "quantities": [{"quantity": "the level +3/+2, in eV over the valence edge of Al₀.₂₅Ga₀.₇₅N", "methods_and_checks": ["Plane-wave PAW DFT, with waves that fade out about a cutoff of 510 eV and end at 561, the one k-point (¼, ¼, ¼) and 0.01 eV of Gaussian smearing. The meta-GGA r²SCAN and the screened hybrid HSE06 each relaxed all the atoms, at a fixed lattice. Each cell is a periodic stack of 200 to 350 atoms or so, and a charge's images are corrected for in a model of layered dielectrics. Each charge has the lowest form that a search found near that site with the charge kept at the defect. Where a level lies outside the stack's gap, one of its charges is only metastable, and may lie several eV over a form that gives its carrier to the bands. A layer's band edges are calculated apart, in the same functional on a k-mesh, and lined up by the potential at its inner atoms. They are the bulk material's, and lack a thin layer's confinement, though a monolayer's are those of the lone sheet. A crystal's have r²SCAN's shift from spin–orbit coupling, which nothing else has, and a glass's lie in the tails of its bands. Against 10 measured levels of dangling bonds at Si and SiC under SiO₂, HSE06 was 0.58 eV off on average (28% of the gap). That failed our check, as it did no better between like cases than predicting no change. On Si its +1/0 levels were on average 0.31 eV too low (28%), and its 0/−1 levels 0.13 eV too high (12%). On SiC those of a C adatom over a second-layer C, which may not be the measured centre, were 2.01 eV too high (62%). On the hollow site, which was tried afterwards, its +1/0 level was 0.43 eV too low (13%), and its 0/−1 level 0.92 eV too high (28%). Against 46 measured levels of main-group defects in bulk crystals, placed in the middle of such stacks' channels, HSE06 gave a value for 43, and was 0.13 eV off on average (7% of the gap). That missed our marks, but beat predicting no change between like cases. Against 24 measured levels of transition metals placed likewise, HSE06 was 0.18 eV off on average (13% of the gap). That passed our check. Against 9 measured levels in insulators, which are less surely assigned, HSE06 gave a value for 7, and was 0.54 eV off on average (8% of the insulator's calculated gap), mostly too low. That missed our marks, but beat predicting no change between like cases. Against 36 measured valence offsets at insulators, HSE06 was 0.73 eV off on average (36% of their size), mostly too low. That missed our marks, but beat predicting no change between like cases. HSE06's isotropic hyperfine couplings were a median of 22% from 9 measured ones. That missed our marks, but beat predicting no change between like cases."], "members": [{"member": "5.5 Å into the amorphous SiO₂ from interface 2, the N face, (000-1), of Al₀.₂₅Ga₀.₇₅N under SiO₂ (at O231, which was bonded to two Si)", "HSE06": -0.48, "HISS": -0.18, "TASK": -1.2}, {"member": "2.5 Å into the amorphous SiO₂ from interface 2, the N face, (000-1), of Al₀.₂₅Ga₀.₇₅N under SiO₂ (at O249, which was bonded to two Si)", "note": "In HSE06 these atoms have left their sites in the clean stack, by up to 2.5 Å: in charge +3 and +2, N267 and O160. The energies and levels of such a charge include that rearrangement. A cell of twice the area moves HSE06's energy of charge +2 by -0.25 eV, so the values aren't converged to better than that.", "HSE06": 0.45, "HISS": 0.48, "TASK": 0.52, "r²SCAN": -0.27}, {"member": "1.2 Å into the amorphous SiO₂ from interface 2, the N face, (000-1), of Al₀.₂₅Ga₀.₇₅N under SiO₂ (at O246, which was bonded to two Si)", "note": "In HSE06 these atoms have left their sites in the clean stack, by up to 1.9 Å: in charge +3, +2 and +1, N267 and O170. The energies and levels of such a charge include that rearrangement. A cell of twice the area moves HSE06's energy of charge +3 by -0.41 eV, +2 by -0.38 eV and +1 by -0.36 eV, so the values aren't converged to better than that.", "HSE06": -0.57, "HISS": -0.4, "TASK": -0.89}], "agreement": {"margin": 0.05, "HISS against HSE06": {"on_each_member's_sign": {"agree": 3, "disagree": 0}, "on_each_pair's_order": {"agree": 3, "disagree": 0}, "mean_difference": 0.167, "mean_absolute_difference_as_percent_of_the_mean_size": 33.3, "mean_absolute_difference_in_changes_between_members_as_percent_of_their_mean_size": 26.5}, "TASK against HSE06": {"on_each_member's_sign": {"agree": 3, "disagree": 0}, "on_each_pair's_order": {"agree": 2, "disagree": 1}, "mean_difference": -0.323, "mean_absolute_difference_as_percent_of_the_mean_size": 74.0, "mean_absolute_difference_in_changes_between_members_as_percent_of_their_mean_size": 77.5}}}, {"quantity": "the level +2/+1, in eV over the valence edge of Al₀.₂₅Ga₀.₇₅N", "methods_and_checks": ["Plane-wave PAW DFT, with waves that fade out about a cutoff of 510 eV and end at 561, the one k-point (¼, ¼, ¼) and 0.01 eV of Gaussian smearing. The meta-GGA r²SCAN and the screened hybrid HSE06 each relaxed all the atoms, at a fixed lattice. Each cell is a periodic stack of 200 to 350 atoms or so, and a charge's images are corrected for in a model of layered dielectrics. Each charge has the lowest form that a search found near that site with the charge kept at the defect. Where a level lies outside the stack's gap, one of its charges is only metastable, and may lie several eV over a form that gives its carrier to the bands. A layer's band edges are calculated apart, in the same functional on a k-mesh, and lined up by the potential at its inner atoms. They are the bulk material's, and lack a thin layer's confinement, though a monolayer's are those of the lone sheet. A crystal's have r²SCAN's shift from spin–orbit coupling, which nothing else has, and a glass's lie in the tails of its bands. Against 10 measured levels of dangling bonds at Si and SiC under SiO₂, HSE06 was 0.58 eV off on average (28% of the gap). That failed our check, as it did no better between like cases than predicting no change. On Si its +1/0 levels were on average 0.31 eV too low (28%), and its 0/−1 levels 0.13 eV too high (12%). On SiC those of a C adatom over a second-layer C, which may not be the measured centre, were 2.01 eV too high (62%). On the hollow site, which was tried afterwards, its +1/0 level was 0.43 eV too low (13%), and its 0/−1 level 0.92 eV too high (28%). Against 46 measured levels of main-group defects in bulk crystals, placed in the middle of such stacks' channels, HSE06 gave a value for 43, and was 0.13 eV off on average (7% of the gap). That missed our marks, but beat predicting no change between like cases. Against 24 measured levels of transition metals placed likewise, HSE06 was 0.18 eV off on average (13% of the gap). That passed our check. Against 9 measured levels in insulators, which are less surely assigned, HSE06 gave a value for 7, and was 0.54 eV off on average (8% of the insulator's calculated gap), mostly too low. That missed our marks, but beat predicting no change between like cases. Against 36 measured valence offsets at insulators, HSE06 was 0.73 eV off on average (36% of their size), mostly too low. That missed our marks, but beat predicting no change between like cases. HSE06's isotropic hyperfine couplings were a median of 22% from 9 measured ones. That missed our marks, but beat predicting no change between like cases."], "members": [{"member": "5.5 Å into the amorphous SiO₂ from interface 2, the N face, (000-1), of Al₀.₂₅Ga₀.₇₅N under SiO₂ (at O231, which was bonded to two Si)", "HSE06": 1.0, "HISS": 1.35, "TASK": 0.53, "r²SCAN": 0.41}, {"member": "2.5 Å into the amorphous SiO₂ from interface 2, the N face, (000-1), of Al₀.₂₅Ga₀.₇₅N under SiO₂ (at O249, which was bonded to two Si)", "note": "In HSE06 these atoms have left their sites in the clean stack, by up to 2.5 Å: in charge +3 and +2, N267 and O160. The energies and levels of such a charge include that rearrangement. A cell of twice the area moves HSE06's energy of charge +2 by -0.25 eV, so the values aren't converged to better than that.", "HSE06": 0.91, "HISS": 1.31, "TASK": 0.19, "r²SCAN": 0.19}, {"member": "2.1 Å into the amorphous SiO₂ from interface 2, the N face, (000-1), of Al₀.₂₅Ga₀.₇₅N under SiO₂ (at O160, which was bonded to one Ga and one Si)", "HSE06": 0.85, "HISS": 1.19, "TASK": 0.33, "r²SCAN": 0.28}, {"member": "1.2 Å into the amorphous SiO₂ from interface 2, the N face, (000-1), of Al₀.₂₅Ga₀.₇₅N under SiO₂ (at O246, which was bonded to two Si)", "note": "In HSE06 these atoms have left their sites in the clean stack, by up to 1.9 Å: in charge +3, +2 and +1, N267 and O170. The energies and levels of such a charge include that rearrangement. A cell of twice the area moves HSE06's energy of charge +3 by -0.41 eV, +2 by -0.38 eV and +1 by -0.36 eV, so the values aren't converged to better than that.", "HSE06": 0.58, "HISS": 0.87, "TASK": 0.13, "r²SCAN": 0.1}], "agreement": {"margin": 0.05, "HISS against HSE06": {"on_each_member's_sign": {"agree": 4, "disagree": 0}, "on_each_pair's_order": {"agree": 5, "disagree": 0, "too_close_to_tell": 1}, "mean_difference": 0.345, "mean_absolute_difference_as_percent_of_the_mean_size": 41.3, "mean_absolute_difference_in_changes_between_members_as_percent_of_their_mean_size": 25.8}, "TASK against HSE06": {"on_each_member's_sign": {"agree": 4, "disagree": 0}, "on_each_pair's_order": {"agree": 5, "disagree": 1}, "mean_difference": -0.54, "mean_absolute_difference_as_percent_of_the_mean_size": 64.7, "mean_absolute_difference_in_changes_between_members_as_percent_of_their_mean_size": 65.2}, "r²SCAN against HSE06": {"on_each_member's_sign": {"agree": 4, "disagree": 0}, "on_each_pair's_order": {"agree": 5, "disagree": 1}, "mean_difference": -0.59, "mean_absolute_difference_as_percent_of_the_mean_size": 70.7, "mean_absolute_difference_in_changes_between_members_as_percent_of_their_mean_size": 56.1}}}, {"quantity": "the level +1/0, in eV over the valence edge of Al₀.₂₅Ga₀.₇₅N", "methods_and_checks": ["Plane-wave PAW DFT, with waves that fade out about a cutoff of 510 eV and end at 561, the one k-point (¼, ¼, ¼) and 0.01 eV of Gaussian smearing. The meta-GGA r²SCAN and the screened hybrid HSE06 each relaxed all the atoms, at a fixed lattice. Each cell is a periodic stack of 200 to 350 atoms or so, and a charge's images are corrected for in a model of layered dielectrics. Each charge has the lowest form that a search found near that site with the charge kept at the defect. Where a level lies outside the stack's gap, one of its charges is only metastable, and may lie several eV over a form that gives its carrier to the bands. A layer's band edges are calculated apart, in the same functional on a k-mesh, and lined up by the potential at its inner atoms. They are the bulk material's, and lack a thin layer's confinement, though a monolayer's are those of the lone sheet. A crystal's have r²SCAN's shift from spin–orbit coupling, which nothing else has, and a glass's lie in the tails of its bands. Against 10 measured levels of dangling bonds at Si and SiC under SiO₂, HSE06 was 0.58 eV off on average (28% of the gap). That failed our check, as it did no better between like cases than predicting no change. On Si its +1/0 levels were on average 0.31 eV too low (28%), and its 0/−1 levels 0.13 eV too high (12%). On SiC those of a C adatom over a second-layer C, which may not be the measured centre, were 2.01 eV too high (62%). On the hollow site, which was tried afterwards, its +1/0 level was 0.43 eV too low (13%), and its 0/−1 level 0.92 eV too high (28%). Against 46 measured levels of main-group defects in bulk crystals, placed in the middle of such stacks' channels, HSE06 gave a value for 43, and was 0.13 eV off on average (7% of the gap). That missed our marks, but beat predicting no change between like cases. Against 24 measured levels of transition metals placed likewise, HSE06 was 0.18 eV off on average (13% of the gap). That passed our check. Against 9 measured levels in insulators, which are less surely assigned, HSE06 gave a value for 7, and was 0.54 eV off on average (8% of the insulator's calculated gap), mostly too low. That missed our marks, but beat predicting no change between like cases. Against 36 measured valence offsets at insulators, HSE06 was 0.73 eV off on average (36% of their size), mostly too low. That missed our marks, but beat predicting no change between like cases. HSE06's isotropic hyperfine couplings were a median of 22% from 9 measured ones. That missed our marks, but beat predicting no change between like cases."], "members": [{"member": "5.5 Å into the amorphous SiO₂ from interface 2, the N face, (000-1), of Al₀.₂₅Ga₀.₇₅N under SiO₂ (at O231, which was bonded to two Si)", "HSE06": 2.3, "HISS": 2.62, "TASK": 1.46, "r²SCAN": 1.48}, {"member": "2.5 Å into the amorphous SiO₂ from interface 2, the N face, (000-1), of Al₀.₂₅Ga₀.₇₅N under SiO₂ (at O249, which was bonded to two Si)", "note": "In HSE06 these atoms have left their sites in the clean stack, by up to 2.5 Å: in charge +3 and +2, N267 and O160. The energies and levels of such a charge include that rearrangement. A cell of twice the area moves HSE06's energy of charge +2 by -0.25 eV, so the values aren't converged to better than that.", "HSE06": 1.38, "HISS": 1.68, "TASK": 0.35, "r²SCAN": 0.6}, {"member": "2.1 Å into the amorphous SiO₂ from interface 2, the N face, (000-1), of Al₀.₂₅Ga₀.₇₅N under SiO₂ (at O160, which was bonded to one Ga and one Si)", "HSE06": 1.65, "HISS": 1.83, "TASK": 0.86, "r²SCAN": 0.86}, {"member": "1.2 Å into the amorphous SiO₂ from interface 2, the N face, (000-1), of Al₀.₂₅Ga₀.₇₅N under SiO₂ (at O246, which was bonded to two Si)", "note": "In HSE06 these two charges are never the lowest together. In HSE06 these atoms have left their sites in the clean stack, by up to 1.9 Å: in charge +3, +2 and +1, N267 and O170. The energies and levels of such a charge include that rearrangement. A cell of twice the area moves HSE06's energy of charge +3 by -0.41 eV, +2 by -0.38 eV and +1 by -0.36 eV, so the values aren't converged to better than that.", "HSE06": 2.94, "HISS": 3.19, "TASK": 2.13, "r²SCAN": 2.05}], "agreement": {"margin": 0.05, "HISS against HSE06": {"on_each_member's_sign": {"agree": 4, "disagree": 0}, "on_each_pair's_order": {"agree": 6, "disagree": 0}, "mean_difference": 0.263, "mean_absolute_difference_as_percent_of_the_mean_size": 12.7, "mean_absolute_difference_in_changes_between_members_as_percent_of_their_mean_size": 8.8}, "TASK against HSE06": {"on_each_member's_sign": {"agree": 4, "disagree": 0}, "on_each_pair's_order": {"agree": 6, "disagree": 0}, "mean_difference": -0.867, "mean_absolute_difference_as_percent_of_the_mean_size": 42.0, "mean_absolute_difference_in_changes_between_members_as_percent_of_their_mean_size": 14.1}, "r²SCAN against HSE06": {"on_each_member's_sign": {"agree": 4, "disagree": 0}, "on_each_pair's_order": {"agree": 6, "disagree": 0}, "mean_difference": -0.82, "mean_absolute_difference_as_percent_of_the_mean_size": 39.7, "mean_absolute_difference_in_changes_between_members_as_percent_of_their_mean_size": 6.8}}}, {"quantity": "the level 0/−1, in eV over the valence edge of Al₀.₂₅Ga₀.₇₅N", "methods_and_checks": ["Plane-wave PAW DFT, with waves that fade out about a cutoff of 510 eV and end at 561, the one k-point (¼, ¼, ¼) and 0.01 eV of Gaussian smearing. The meta-GGA r²SCAN and the screened hybrid HSE06 each relaxed all the atoms, at a fixed lattice. Each cell is a periodic stack of 200 to 350 atoms or so, and a charge's images are corrected for in a model of layered dielectrics. Each charge has the lowest form that a search found near that site with the charge kept at the defect. Where a level lies outside the stack's gap, one of its charges is only metastable, and may lie several eV over a form that gives its carrier to the bands. A layer's band edges are calculated apart, in the same functional on a k-mesh, and lined up by the potential at its inner atoms. They are the bulk material's, and lack a thin layer's confinement, though a monolayer's are those of the lone sheet. A crystal's have r²SCAN's shift from spin–orbit coupling, which nothing else has, and a glass's lie in the tails of its bands. Against 10 measured levels of dangling bonds at Si and SiC under SiO₂, HSE06 was 0.58 eV off on average (28% of the gap). That failed our check, as it did no better between like cases than predicting no change. On Si its +1/0 levels were on average 0.31 eV too low (28%), and its 0/−1 levels 0.13 eV too high (12%). On SiC those of a C adatom over a second-layer C, which may not be the measured centre, were 2.01 eV too high (62%). On the hollow site, which was tried afterwards, its +1/0 level was 0.43 eV too low (13%), and its 0/−1 level 0.92 eV too high (28%). Against 46 measured levels of main-group defects in bulk crystals, placed in the middle of such stacks' channels, HSE06 gave a value for 43, and was 0.13 eV off on average (7% of the gap). That missed our marks, but beat predicting no change between like cases. Against 24 measured levels of transition metals placed likewise, HSE06 was 0.18 eV off on average (13% of the gap). That passed our check. Against 9 measured levels in insulators, which are less surely assigned, HSE06 gave a value for 7, and was 0.54 eV off on average (8% of the insulator's calculated gap), mostly too low. That missed our marks, but beat predicting no change between like cases. Against 36 measured valence offsets at insulators, HSE06 was 0.73 eV off on average (36% of their size), mostly too low. That missed our marks, but beat predicting no change between like cases. HSE06's isotropic hyperfine couplings were a median of 22% from 9 measured ones. That missed our marks, but beat predicting no change between like cases."], "members": [{"member": "5.5 Å into the amorphous SiO₂ from interface 2, the N face, (000-1), of Al₀.₂₅Ga₀.₇₅N under SiO₂ (at O231, which was bonded to two Si)", "HSE06": 2.76, "HISS": 3.42, "TASK": 2.41, "r²SCAN": 2.18}, {"member": "2.5 Å into the amorphous SiO₂ from interface 2, the N face, (000-1), of Al₀.₂₅Ga₀.₇₅N under SiO₂ (at O249, which was bonded to two Si)", "note": "In HSE06 these atoms have left their sites in the clean stack, by up to 2.5 Å: in charge +3 and +2, N267 and O160. The energies and levels of such a charge include that rearrangement. A cell of twice the area moves HSE06's energy of charge +2 by -0.25 eV, so the values aren't converged to better than that.", "HSE06": 2.37, "HISS": 2.85, "TASK": 1.74, "r²SCAN": 1.82}, {"member": "2.1 Å into the amorphous SiO₂ from interface 2, the N face, (000-1), of Al₀.₂₅Ga₀.₇₅N under SiO₂ (at O160, which was bonded to one Ga and one Si)", "HSE06": 2.2, "HISS": 2.53, "TASK": 1.81, "r²SCAN": 1.75}, {"member": "1.2 Å into the amorphous SiO₂ from interface 2, the N face, (000-1), of Al₀.₂₅Ga₀.₇₅N under SiO₂ (at O246, which was bonded to two Si)", "note": "In HSE06 these two charges are never the lowest together. In HSE06 these atoms have left their sites in the clean stack, by up to 1.9 Å: in charge +3, +2 and +1, N267 and O170. The energies and levels of such a charge include that rearrangement. A cell of twice the area moves HSE06's energy of charge +3 by -0.41 eV, +2 by -0.38 eV and +1 by -0.36 eV, so the values aren't converged to better than that.", "HSE06": 1.84, "HISS": 2.24, "TASK": 1.32, "r²SCAN": 1.37}], "agreement": {"margin": 0.05, "HISS against HSE06": {"on_each_member's_sign": {"agree": 4, "disagree": 0}, "on_each_pair's_order": {"agree": 6, "disagree": 0}, "mean_difference": 0.467, "mean_absolute_difference_as_percent_of_the_mean_size": 20.4, "mean_absolute_difference_in_changes_between_members_as_percent_of_their_mean_size": 36.5}, "TASK against HSE06": {"on_each_member's_sign": {"agree": 4, "disagree": 0}, "on_each_pair's_order": {"agree": 5, "disagree": 1}, "mean_difference": -0.472, "mean_absolute_difference_as_percent_of_the_mean_size": 20.6, "mean_absolute_difference_in_changes_between_members_as_percent_of_their_mean_size": 33.1}, "r²SCAN against HSE06": {"on_each_member's_sign": {"agree": 4, "disagree": 0}, "on_each_pair's_order": {"agree": 6, "disagree": 0}, "mean_difference": -0.512, "mean_absolute_difference_as_percent_of_the_mean_size": 22.4, "mean_absolute_difference_in_changes_between_members_as_percent_of_their_mean_size": 16.0}}}, {"quantity": "the formation energy of charge +3, in eV, with atoms exchanged with their elements and the Fermi level at the valence edge of Al₀.₂₅Ga₀.₇₅N", "methods_and_checks": ["Plane-wave PAW DFT, with waves that fade out about a cutoff of 510 eV and end at 561, the one k-point (¼, ¼, ¼) and 0.01 eV of Gaussian smearing. The meta-GGA r²SCAN and the screened hybrid HSE06 each relaxed all the atoms, at a fixed lattice. Each cell is a periodic stack of 200 to 350 atoms or so, and a charge's images are corrected for in a model of layered dielectrics. Each charge has the lowest form that a search found near that site with the charge kept at the defect. Where a level lies outside the stack's gap, one of its charges is only metastable, and may lie several eV over a form that gives its carrier to the bands. A layer's band edges are calculated apart, in the same functional on a k-mesh, and lined up by the potential at its inner atoms. They are the bulk material's, and lack a thin layer's confinement, though a monolayer's are those of the lone sheet. A crystal's have r²SCAN's shift from spin–orbit coupling, which nothing else has, and a glass's lie in the tails of its bands. Against 10 measured levels of dangling bonds at Si and SiC under SiO₂, HSE06 was 0.58 eV off on average (28% of the gap). That failed our check, as it did no better between like cases than predicting no change. On Si its +1/0 levels were on average 0.31 eV too low (28%), and its 0/−1 levels 0.13 eV too high (12%). On SiC those of a C adatom over a second-layer C, which may not be the measured centre, were 2.01 eV too high (62%). On the hollow site, which was tried afterwards, its +1/0 level was 0.43 eV too low (13%), and its 0/−1 level 0.92 eV too high (28%). Against 46 measured levels of main-group defects in bulk crystals, placed in the middle of such stacks' channels, HSE06 gave a value for 43, and was 0.13 eV off on average (7% of the gap). That missed our marks, but beat predicting no change between like cases. Against 24 measured levels of transition metals placed likewise, HSE06 was 0.18 eV off on average (13% of the gap). That passed our check. Against 9 measured levels in insulators, which are less surely assigned, HSE06 gave a value for 7, and was 0.54 eV off on average (8% of the insulator's calculated gap), mostly too low. That missed our marks, but beat predicting no change between like cases. Against 36 measured valence offsets at insulators, HSE06 was 0.73 eV off on average (36% of their size), mostly too low. That missed our marks, but beat predicting no change between like cases. HSE06's isotropic hyperfine couplings were a median of 22% from 9 measured ones. That missed our marks, but beat predicting no change between like cases."], "members": [{"member": "5.5 Å into the amorphous SiO₂ from interface 2, the N face, (000-1), of Al₀.₂₅Ga₀.₇₅N under SiO₂ (at O231, which was bonded to two Si)", "HSE06": 2.61, "HISS": 1.74}, {"member": "2.5 Å into the amorphous SiO₂ from interface 2, the N face, (000-1), of Al₀.₂₅Ga₀.₇₅N under SiO₂ (at O249, which was bonded to two Si)", "note": "In HSE06 these atoms have left their sites in the clean stack, by up to 2.5 Å: in charge +3 and +2, N267 and O160. The energies and levels of such a charge include that rearrangement. A cell of twice the area moves HSE06's energy of charge +2 by -0.25 eV, so the values aren't converged to better than that.", "HSE06": 2.29, "HISS": 1.65, "r²SCAN": 4.43}, {"member": "1.2 Å into the amorphous SiO₂ from interface 2, the N face, (000-1), of Al₀.₂₅Ga₀.₇₅N under SiO₂ (at O246, which was bonded to two Si)", "note": "In HSE06 these atoms have left their sites in the clean stack, by up to 1.9 Å: in charge +3, +2 and +1, N267 and O170. The energies and levels of such a charge include that rearrangement. A cell of twice the area moves HSE06's energy of charge +3 by -0.41 eV, +2 by -0.38 eV and +1 by -0.36 eV, so the values aren't converged to better than that.", "HSE06": 1.29, "HISS": 0.56}], "agreement": {"margin": 0.05, "all methods": {"on_each_member's_sign": {"agree": 3, "disagree": 0}, "on_each_pair's_order": {"agree": 3, "disagree": 0}}, "HISS against HSE06": {"on_each_member's_sign": {"agree": 3, "disagree": 0}, "on_each_pair's_order": {"agree": 3, "disagree": 0}, "mean_difference": -0.747, "mean_absolute_difference_as_percent_of_the_mean_size": 36.2, "mean_absolute_difference_in_changes_between_members_as_percent_of_their_mean_size": 17.4}}}, {"quantity": "the formation energy of charge +2, in eV, with atoms exchanged with their elements and the Fermi level at the valence edge of Al₀.₂₅Ga₀.₇₅N", "methods_and_checks": ["Plane-wave PAW DFT, with waves that fade out about a cutoff of 510 eV and end at 561, the one k-point (¼, ¼, ¼) and 0.01 eV of Gaussian smearing. The meta-GGA r²SCAN and the screened hybrid HSE06 each relaxed all the atoms, at a fixed lattice. Each cell is a periodic stack of 200 to 350 atoms or so, and a charge's images are corrected for in a model of layered dielectrics. Each charge has the lowest form that a search found near that site with the charge kept at the defect. Where a level lies outside the stack's gap, one of its charges is only metastable, and may lie several eV over a form that gives its carrier to the bands. A layer's band edges are calculated apart, in the same functional on a k-mesh, and lined up by the potential at its inner atoms. They are the bulk material's, and lack a thin layer's confinement, though a monolayer's are those of the lone sheet. A crystal's have r²SCAN's shift from spin–orbit coupling, which nothing else has, and a glass's lie in the tails of its bands. Against 10 measured levels of dangling bonds at Si and SiC under SiO₂, HSE06 was 0.58 eV off on average (28% of the gap). That failed our check, as it did no better between like cases than predicting no change. On Si its +1/0 levels were on average 0.31 eV too low (28%), and its 0/−1 levels 0.13 eV too high (12%). On SiC those of a C adatom over a second-layer C, which may not be the measured centre, were 2.01 eV too high (62%). On the hollow site, which was tried afterwards, its +1/0 level was 0.43 eV too low (13%), and its 0/−1 level 0.92 eV too high (28%). Against 46 measured levels of main-group defects in bulk crystals, placed in the middle of such stacks' channels, HSE06 gave a value for 43, and was 0.13 eV off on average (7% of the gap). That missed our marks, but beat predicting no change between like cases. Against 24 measured levels of transition metals placed likewise, HSE06 was 0.18 eV off on average (13% of the gap). That passed our check. Against 9 measured levels in insulators, which are less surely assigned, HSE06 gave a value for 7, and was 0.54 eV off on average (8% of the insulator's calculated gap), mostly too low. That missed our marks, but beat predicting no change between like cases. Against 36 measured valence offsets at insulators, HSE06 was 0.73 eV off on average (36% of their size), mostly too low. That missed our marks, but beat predicting no change between like cases. HSE06's isotropic hyperfine couplings were a median of 22% from 9 measured ones. That missed our marks, but beat predicting no change between like cases."], "members": [{"member": "5.5 Å into the amorphous SiO₂ from interface 2, the N face, (000-1), of Al₀.₂₅Ga₀.₇₅N under SiO₂ (at O231, which was bonded to two Si)", "HSE06": 2.14, "HISS": 1.56, "r²SCAN": 3.47}, {"member": "2.5 Å into the amorphous SiO₂ from interface 2, the N face, (000-1), of Al₀.₂₅Ga₀.₇₅N under SiO₂ (at O249, which was bonded to two Si)", "note": "In HSE06 these atoms have left their sites in the clean stack, by up to 2.5 Å: in charge +3 and +2, N267 and O160. The energies and levels of such a charge include that rearrangement. A cell of twice the area moves HSE06's energy of charge +2 by -0.25 eV, so the values aren't converged to better than that.", "HSE06": 2.74, "HISS": 2.14, "r²SCAN": 4.16}, {"member": "2.1 Å into the amorphous SiO₂ from interface 2, the N face, (000-1), of Al₀.₂₅Ga₀.₇₅N under SiO₂ (at O160, which was bonded to one Ga and one Si)", "HSE06": 2.56, "HISS": 2.19, "r²SCAN": 3.82}, {"member": "1.2 Å into the amorphous SiO₂ from interface 2, the N face, (000-1), of Al₀.₂₅Ga₀.₇₅N under SiO₂ (at O246, which was bonded to two Si)", "note": "In HSE06 these atoms have left their sites in the clean stack, by up to 1.9 Å: in charge +3, +2 and +1, N267 and O170. The energies and levels of such a charge include that rearrangement. A cell of twice the area moves HSE06's energy of charge +3 by -0.41 eV, +2 by -0.38 eV and +1 by -0.36 eV, so the values aren't converged to better than that.", "HSE06": 0.72, "HISS": 0.16, "r²SCAN": 2.02}], "agreement": {"margin": 0.05, "all methods": {"on_each_member's_sign": {"agree": 4, "disagree": 0}, "on_each_pair's_order": {"agree": 5, "disagree": 0, "too_close_to_tell": 1}}, "HISS against HSE06": {"on_each_member's_sign": {"agree": 4, "disagree": 0}, "on_each_pair's_order": {"agree": 5, "disagree": 0, "too_close_to_tell": 1}, "mean_difference": -0.528, "mean_absolute_difference_as_percent_of_the_mean_size": 25.9, "mean_absolute_difference_in_changes_between_members_as_percent_of_their_mean_size": 11.0}, "r²SCAN against HSE06": {"on_each_member's_sign": {"agree": 4, "disagree": 0}, "on_each_pair's_order": {"agree": 6, "disagree": 0}, "mean_difference": 1.33, "mean_absolute_difference_as_percent_of_the_mean_size": 65.1, "mean_absolute_difference_in_changes_between_members_as_percent_of_their_mean_size": 7.9}}}, {"quantity": "the formation energy of charge +1, in eV, with atoms exchanged with their elements and the Fermi level at the valence edge of Al₀.₂₅Ga₀.₇₅N", "methods_and_checks": ["Plane-wave PAW DFT, with waves that fade out about a cutoff of 510 eV and end at 561, the one k-point (¼, ¼, ¼) and 0.01 eV of Gaussian smearing. The meta-GGA r²SCAN and the screened hybrid HSE06 each relaxed all the atoms, at a fixed lattice. Each cell is a periodic stack of 200 to 350 atoms or so, and a charge's images are corrected for in a model of layered dielectrics. Each charge has the lowest form that a search found near that site with the charge kept at the defect. Where a level lies outside the stack's gap, one of its charges is only metastable, and may lie several eV over a form that gives its carrier to the bands. A layer's band edges are calculated apart, in the same functional on a k-mesh, and lined up by the potential at its inner atoms. They are the bulk material's, and lack a thin layer's confinement, though a monolayer's are those of the lone sheet. A crystal's have r²SCAN's shift from spin–orbit coupling, which nothing else has, and a glass's lie in the tails of its bands. Against 10 measured levels of dangling bonds at Si and SiC under SiO₂, HSE06 was 0.58 eV off on average (28% of the gap). That failed our check, as it did no better between like cases than predicting no change. On Si its +1/0 levels were on average 0.31 eV too low (28%), and its 0/−1 levels 0.13 eV too high (12%). On SiC those of a C adatom over a second-layer C, which may not be the measured centre, were 2.01 eV too high (62%). On the hollow site, which was tried afterwards, its +1/0 level was 0.43 eV too low (13%), and its 0/−1 level 0.92 eV too high (28%). Against 46 measured levels of main-group defects in bulk crystals, placed in the middle of such stacks' channels, HSE06 gave a value for 43, and was 0.13 eV off on average (7% of the gap). That missed our marks, but beat predicting no change between like cases. Against 24 measured levels of transition metals placed likewise, HSE06 was 0.18 eV off on average (13% of the gap). That passed our check. Against 9 measured levels in insulators, which are less surely assigned, HSE06 gave a value for 7, and was 0.54 eV off on average (8% of the insulator's calculated gap), mostly too low. That missed our marks, but beat predicting no change between like cases. Against 36 measured valence offsets at insulators, HSE06 was 0.73 eV off on average (36% of their size), mostly too low. That missed our marks, but beat predicting no change between like cases. HSE06's isotropic hyperfine couplings were a median of 22% from 9 measured ones. That missed our marks, but beat predicting no change between like cases."], "members": [{"member": "5.5 Å into the amorphous SiO₂ from interface 2, the N face, (000-1), of Al₀.₂₅Ga₀.₇₅N under SiO₂ (at O231, which was bonded to two Si)", "HSE06": 3.14, "HISS": 2.91, "r²SCAN": 3.88}, {"member": "2.5 Å into the amorphous SiO₂ from interface 2, the N face, (000-1), of Al₀.₂₅Ga₀.₇₅N under SiO₂ (at O249, which was bonded to two Si)", "note": "In HSE06 these atoms have left their sites in the clean stack, by up to 2.5 Å: in charge +3 and +2, N267 and O160. The energies and levels of such a charge include that rearrangement. A cell of twice the area moves HSE06's energy of charge +2 by -0.25 eV, so the values aren't converged to better than that.", "HSE06": 3.65, "HISS": 3.45, "r²SCAN": 4.35}, {"member": "2.1 Å into the amorphous SiO₂ from interface 2, the N face, (000-1), of Al₀.₂₅Ga₀.₇₅N under SiO₂ (at O160, which was bonded to one Ga and one Si)", "HSE06": 3.41, "HISS": 3.37, "r²SCAN": 4.1}, {"member": "1.2 Å into the amorphous SiO₂ from interface 2, the N face, (000-1), of Al₀.₂₅Ga₀.₇₅N under SiO₂ (at O246, which was bonded to two Si)", "note": "In HSE06 these atoms have left their sites in the clean stack, by up to 1.9 Å: in charge +3, +2 and +1, N267 and O170. The energies and levels of such a charge include that rearrangement. A cell of twice the area moves HSE06's energy of charge +3 by -0.41 eV, +2 by -0.38 eV and +1 by -0.36 eV, so the values aren't converged to better than that.", "HSE06": 1.3, "HISS": 1.04, "r²SCAN": 2.12}], "agreement": {"margin": 0.05, "all methods": {"on_each_member's_sign": {"agree": 4, "disagree": 0}, "on_each_pair's_order": {"agree": 6, "disagree": 0}}, "HISS against HSE06": {"on_each_member's_sign": {"agree": 4, "disagree": 0}, "on_each_pair's_order": {"agree": 6, "disagree": 0}, "mean_difference": -0.182, "mean_absolute_difference_as_percent_of_the_mean_size": 6.3, "mean_absolute_difference_in_changes_between_members_as_percent_of_their_mean_size": 9.4}, "r²SCAN against HSE06": {"on_each_member's_sign": {"agree": 4, "disagree": 0}, "on_each_pair's_order": {"agree": 6, "disagree": 0}, "mean_difference": 0.737, "mean_absolute_difference_as_percent_of_the_mean_size": 25.7, "mean_absolute_difference_in_changes_between_members_as_percent_of_their_mean_size": 5.9}}}, {"quantity": "the formation energy of charge 0, in eV, with atoms exchanged with their elements", "methods_and_checks": ["Plane-wave PAW DFT, with waves that fade out about a cutoff of 510 eV and end at 561, the one k-point (¼, ¼, ¼) and 0.01 eV of Gaussian smearing. The meta-GGA r²SCAN and the screened hybrid HSE06 each relaxed all the atoms, at a fixed lattice. Each cell is a periodic stack of 200 to 350 atoms or so, and a charge's images are corrected for in a model of layered dielectrics. Each charge has the lowest form that a search found near that site with the charge kept at the defect. Where a level lies outside the stack's gap, one of its charges is only metastable, and may lie several eV over a form that gives its carrier to the bands. A layer's band edges are calculated apart, in the same functional on a k-mesh, and lined up by the potential at its inner atoms. They are the bulk material's, and lack a thin layer's confinement, though a monolayer's are those of the lone sheet. A crystal's have r²SCAN's shift from spin–orbit coupling, which nothing else has, and a glass's lie in the tails of its bands. Against 10 measured levels of dangling bonds at Si and SiC under SiO₂, HSE06 was 0.58 eV off on average (28% of the gap). That failed our check, as it did no better between like cases than predicting no change. On Si its +1/0 levels were on average 0.31 eV too low (28%), and its 0/−1 levels 0.13 eV too high (12%). On SiC those of a C adatom over a second-layer C, which may not be the measured centre, were 2.01 eV too high (62%). On the hollow site, which was tried afterwards, its +1/0 level was 0.43 eV too low (13%), and its 0/−1 level 0.92 eV too high (28%). Against 46 measured levels of main-group defects in bulk crystals, placed in the middle of such stacks' channels, HSE06 gave a value for 43, and was 0.13 eV off on average (7% of the gap). That missed our marks, but beat predicting no change between like cases. Against 24 measured levels of transition metals placed likewise, HSE06 was 0.18 eV off on average (13% of the gap). That passed our check. Against 9 measured levels in insulators, which are less surely assigned, HSE06 gave a value for 7, and was 0.54 eV off on average (8% of the insulator's calculated gap), mostly too low. That missed our marks, but beat predicting no change between like cases. Against 36 measured valence offsets at insulators, HSE06 was 0.73 eV off on average (36% of their size), mostly too low. That missed our marks, but beat predicting no change between like cases. HSE06's isotropic hyperfine couplings were a median of 22% from 9 measured ones. That missed our marks, but beat predicting no change between like cases."], "members": [{"member": "5.5 Å into the amorphous SiO₂ from interface 2, the N face, (000-1), of Al₀.₂₅Ga₀.₇₅N under SiO₂ (at O231, which was bonded to two Si)", "HSE06": 5.44, "HISS": 5.54, "r²SCAN": 5.36}, {"member": "2.5 Å into the amorphous SiO₂ from interface 2, the N face, (000-1), of Al₀.₂₅Ga₀.₇₅N under SiO₂ (at O249, which was bonded to two Si)", "note": "In HSE06 these atoms have left their sites in the clean stack, by up to 2.5 Å: in charge +3 and +2, N267 and O160. The energies and levels of such a charge include that rearrangement. A cell of twice the area moves HSE06's energy of charge +2 by -0.25 eV, so the values aren't converged to better than that.", "HSE06": 5.03, "HISS": 5.13, "r²SCAN": 4.95}, {"member": "2.1 Å into the amorphous SiO₂ from interface 2, the N face, (000-1), of Al₀.₂₅Ga₀.₇₅N under SiO₂ (at O160, which was bonded to one Ga and one Si)", "HSE06": 5.06, "HISS": 5.2, "r²SCAN": 4.96}, {"member": "1.2 Å into the amorphous SiO₂ from interface 2, the N face, (000-1), of Al₀.₂₅Ga₀.₇₅N under SiO₂ (at O246, which was bonded to two Si)", "note": "In HSE06 these atoms have left their sites in the clean stack, by up to 1.9 Å: in charge +3, +2 and +1, N267 and O170. The energies and levels of such a charge include that rearrangement. A cell of twice the area moves HSE06's energy of charge +3 by -0.41 eV, +2 by -0.38 eV and +1 by -0.36 eV, so the values aren't converged to better than that.", "HSE06": 4.24, "HISS": 4.23, "r²SCAN": 4.18}], "agreement": {"margin": 0.05, "all methods": {"on_each_member's_sign": {"agree": 4, "disagree": 0}, "on_each_pair's_order": {"agree": 5, "disagree": 0, "too_close_to_tell": 1}}, "HISS against HSE06": {"on_each_member's_sign": {"agree": 4, "disagree": 0}, "on_each_pair's_order": {"agree": 5, "disagree": 0, "too_close_to_tell": 1}, "mean_difference": 0.0825, "mean_absolute_difference_as_percent_of_the_mean_size": 1.8, "mean_absolute_difference_in_changes_between_members_as_percent_of_their_mean_size": 12.4}, "r²SCAN against HSE06": {"on_each_member's_sign": {"agree": 4, "disagree": 0}, "on_each_pair's_order": {"agree": 5, "disagree": 0, "too_close_to_tell": 1}, "mean_difference": -0.08, "mean_absolute_difference_as_percent_of_the_mean_size": 1.6, "mean_absolute_difference_in_changes_between_members_as_percent_of_their_mean_size": 3.3}}}, {"quantity": "the formation energy of charge −1, in eV, with atoms exchanged with their elements and the Fermi level at the valence edge of Al₀.₂₅Ga₀.₇₅N", "methods_and_checks": ["Plane-wave PAW DFT, with waves that fade out about a cutoff of 510 eV and end at 561, the one k-point (¼, ¼, ¼) and 0.01 eV of Gaussian smearing. The meta-GGA r²SCAN and the screened hybrid HSE06 each relaxed all the atoms, at a fixed lattice. Each cell is a periodic stack of 200 to 350 atoms or so, and a charge's images are corrected for in a model of layered dielectrics. Each charge has the lowest form that a search found near that site with the charge kept at the defect. Where a level lies outside the stack's gap, one of its charges is only metastable, and may lie several eV over a form that gives its carrier to the bands. A layer's band edges are calculated apart, in the same functional on a k-mesh, and lined up by the potential at its inner atoms. They are the bulk material's, and lack a thin layer's confinement, though a monolayer's are those of the lone sheet. A crystal's have r²SCAN's shift from spin–orbit coupling, which nothing else has, and a glass's lie in the tails of its bands. Against 10 measured levels of dangling bonds at Si and SiC under SiO₂, HSE06 was 0.58 eV off on average (28% of the gap). That failed our check, as it did no better between like cases than predicting no change. On Si its +1/0 levels were on average 0.31 eV too low (28%), and its 0/−1 levels 0.13 eV too high (12%). On SiC those of a C adatom over a second-layer C, which may not be the measured centre, were 2.01 eV too high (62%). On the hollow site, which was tried afterwards, its +1/0 level was 0.43 eV too low (13%), and its 0/−1 level 0.92 eV too high (28%). Against 46 measured levels of main-group defects in bulk crystals, placed in the middle of such stacks' channels, HSE06 gave a value for 43, and was 0.13 eV off on average (7% of the gap). That missed our marks, but beat predicting no change between like cases. Against 24 measured levels of transition metals placed likewise, HSE06 was 0.18 eV off on average (13% of the gap). That passed our check. Against 9 measured levels in insulators, which are less surely assigned, HSE06 gave a value for 7, and was 0.54 eV off on average (8% of the insulator's calculated gap), mostly too low. That missed our marks, but beat predicting no change between like cases. Against 36 measured valence offsets at insulators, HSE06 was 0.73 eV off on average (36% of their size), mostly too low. That missed our marks, but beat predicting no change between like cases. HSE06's isotropic hyperfine couplings were a median of 22% from 9 measured ones. That missed our marks, but beat predicting no change between like cases."], "members": [{"member": "5.5 Å into the amorphous SiO₂ from interface 2, the N face, (000-1), of Al₀.₂₅Ga₀.₇₅N under SiO₂ (at O231, which was bonded to two Si)", "HSE06": 8.2, "HISS": 8.96, "r²SCAN": 7.54}, {"member": "2.5 Å into the amorphous SiO₂ from interface 2, the N face, (000-1), of Al₀.₂₅Ga₀.₇₅N under SiO₂ (at O249, which was bonded to two Si)", "note": "In HSE06 these atoms have left their sites in the clean stack, by up to 2.5 Å: in charge +3 and +2, N267 and O160. The energies and levels of such a charge include that rearrangement. A cell of twice the area moves HSE06's energy of charge +2 by -0.25 eV, so the values aren't converged to better than that.", "HSE06": 7.4, "HISS": 7.98, "r²SCAN": 6.77}, {"member": "2.1 Å into the amorphous SiO₂ from interface 2, the N face, (000-1), of Al₀.₂₅Ga₀.₇₅N under SiO₂ (at O160, which was bonded to one Ga and one Si)", "HSE06": 7.25, "HISS": 7.72, "r²SCAN": 6.71}, {"member": "1.2 Å into the amorphous SiO₂ from interface 2, the N face, (000-1), of Al₀.₂₅Ga₀.₇₅N under SiO₂ (at O246, which was bonded to two Si)", "note": "In HSE06 these atoms have left their sites in the clean stack, by up to 1.9 Å: in charge +3, +2 and +1, N267 and O170. The energies and levels of such a charge include that rearrangement. A cell of twice the area moves HSE06's energy of charge +3 by -0.41 eV, +2 by -0.38 eV and +1 by -0.36 eV, so the values aren't converged to better than that.", "HSE06": 6.07, "HISS": 6.46, "r²SCAN": 5.55}], "agreement": {"margin": 0.05, "all methods": {"on_each_member's_sign": {"agree": 4, "disagree": 0}, "on_each_pair's_order": {"agree": 6, "disagree": 0}}, "HISS against HSE06": {"on_each_member's_sign": {"agree": 4, "disagree": 0}, "on_each_pair's_order": {"agree": 6, "disagree": 0}, "mean_difference": 0.55, "mean_absolute_difference_as_percent_of_the_mean_size": 7.6, "mean_absolute_difference_in_changes_between_members_as_percent_of_their_mean_size": 18.7}, "r²SCAN against HSE06": {"on_each_member's_sign": {"agree": 4, "disagree": 0}, "on_each_pair's_order": {"agree": 6, "disagree": 0}, "mean_difference": -0.588, "mean_absolute_difference_as_percent_of_the_mean_size": 8.1, "mean_absolute_difference_in_changes_between_members_as_percent_of_their_mean_size": 7.8}}}]}